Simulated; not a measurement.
{"formula": "FeGa2F9", "space_group": "P-3m1", "property": "band gap and magnetic moments under pressure", "method": {"name": "r²SCAN+U (U = 2.5 eV on Fe), from cells of slightly less and more volume with the shape and atoms relaxed, at 0 K", "program": "dft", "known_error": "In our tests of r²SCAN on nine mostly stiff crystals without moments, the gap's dE/d ln V was on average 1.0 eV from the measured one and its dE/dP 7 meV per GPa, though a soft crystal's error per GPa can be many times that, and those tests say nothing of a magnet's slopes."}, "notes": ["The remaining notes are on the crystal's structure and ground state.", "In our tests on five chlorides and bromides, the gap in r²SCAN with a U was up to 1.5 eV too narrow. We have tested no fluoride, whose gap may be several eV too narrow.", "r²SCAN+U can choose the wrong magnetic order, or give one to a crystal that really has none."], "caution": "Some of these results are doubtful; see the notes after them.", "values": {"gap_slope_with_pressure_meV_per_GPa": 3.0, "gap_slope_with_log_volume_eV": -0.37, "least_direct_gap_slope_with_log_volume_eV": -0.4, "log_moment_slope_with_log_volume": 0.01, "hydrostatic_bulk_modulus_GPa": 123}, "structure": {"cell": {"a": 5.366, "c": 6.575}, "sites": [["Fe", "1a", 0, 0, 0], ["Ga", "2d", "1/3", "2/3", 0.3366], ["F", "3f", 0.5, 0, 0.5], ["F", "6i", 0.1688, 0.8312, 0.1704]], "relaxed_in": "r²SCAN+U (U = 2.5 eV on Fe)", "starting_structure": "a calculated one, made by putting other elements into a structure from the Materials Project or the Crystallography Open Database and relaxing it with the learned potential PET-OMat"}, "ground_state": {"method": "r²SCAN+U", "program": "dft", "energy_above_hull_meV_per_atom": 28, "band_gap_eV": 4.03, "magnetic_order": "antiferromagnetic"}, "notes_on_the_results": {"notes": ["With 2% less and more volume (steps of 0.02 in ln V), and the shape and atoms relaxed, in the same magnetic order, the pressure changes by +2.58 and −2.35 GPa, which is a bulk modulus of 123 GPa. Each 1% of volume changes a by 0.33% and c by 0.33%.", "The r²SCAN+U gap changes by +4 meV when squeezed and by −11 meV when stretched, so dE/d ln V is −0.37 eV and dE/dP is 3.0 meV per GPa. The two sides differ, so that slope is rough.", "The least direct gap changes by +5 meV when squeezed and by −11 meV when stretched, so its dE/d ln V is −0.40 eV and its dE/dP is 3.2 meV per GPa. The two sides differ, so that slope is rough.", "The integral of the spin density's size, which is 0.42 μB per atom, changes by −0.01% when squeezed and by +0.01% when stretched, so d ln m/d ln V is 0.01.", "A slope of under 1 eV in the volume is within the method's error, so even its sign is unsure."]}, "run_times": {"this_property": ["r²SCAN+U relaxation in a fixed cell, 7 runs (24 atoms, 135 k-points, spin-polarised): from 13 s (3 steps) to 30 s (1 step) on 16 vCPUs, summing to 2.5 min.", "r²SCAN+U single point with band energies, 3 runs (24 atoms, 135 k-points, spin-polarised): from 20 s to 40 s (both of those: bands at 51 k-points) on 16 vCPUs (Intel Xeon), summing to 83 s.", "Together these used 63 vCPU-minutes."]}}